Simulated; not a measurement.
{"formula": "C2H6Ag2N12", "space_group": "C2/c", "property": "Seebeck coefficient against doping and temperature", "of": {"carriers": "electrons"}, "method": {"name": "Boltzmann equation at a constant relaxation time, on r²SCAN's bands with spin–orbit coupling and without rVV10", "program": "The DFT code and BoltzTraP2 26.3.1", "known_error": "In our tests on 18 doped crystals with gaps under 1 eV in r²SCAN, it missed 76 measured coefficients by 24 μV/K in the median, and nine in ten by under 100. Our checks add no k-points between the lines that a note describes, so a value can occasionally be off by several times what they show, above all where many bands cross near an edge, as in a supercell."}, "notes": ["Each mass is that of one parabolic band with as many electrons and the same conductivity or Seebeck coefficient. Those are of the electrons alone, and count the undoped crystal's own among them.", "While one sign of carrier conducts, the coefficient depends on how the relaxation time changes with energy, and not on its length. The second set of values has scattering in proportion to the density of states, which in doped crystals missed measurements by more, nearly always falling short, and sometimes had the wrong sign.", "The highest power factor is sought among the dopings of 10¹⁷ to 10²¹ per cm³ that give the coefficient the carriers' own sign, and leave the Fermi level within 0.5 eV of the gap.", "Doping only moves the Fermi level in the static crystal's bands, which is crude at 10²¹ per cm³. Phonon drag and polarons are left out, and whether the crystal can be so doped or so heated isn't calculated."], "caution": "Some of these results are doubtful; see the notes after them.", "structure": {"cell": {"a": 18.107, "b": 3.418, "c": 14.338, "beta": 91.15}, "sites": [["Ag", "8f", 0.1671, 0.0783, 0.3429], ["C", "8f", 0.1783, 0.4224, 0.5662], ["N", "8f", 0.0555, 0.1443, 0.8781], ["N", "8f", 0.0904, 0.4069, 0.1516], ["N", "8f", 0.1047, 0.4598, 0.567], ["N", "8f", 0.1534, 0.3577, 0.1991], ["N", "8f", 0.2097, 0.4609, 0.1471], ["N", "8f", 0.2166, 0.3003, 0.4899], ["H", "8f", 0.0139, 0.0561, 0.3804], ["H", "8f", 0.0376, 0.3469, 0.831], ["H", "8f", 0.0581, 0.28, 0.9414]], "relaxed_in": "r²SCAN+rVV10", "starting_structure": "a measured one from the Crystallography Open Database"}, "values": {"net_doping_per_cm3": [1e+18, 1e+19, 1e+20, 1e+21], "seebeck_coefficient_microvolt_per_K": {"300 K": [-740, -542, -343, -140], "600 K": [null, -549, -367, -161], "900 K": [434, 306, -315, -167]}, "seebeck_coefficient_with_scattering_by_density_of_states_microvolt_per_K": {"300 K": [-752, -554, -355, -155], "600 K": [589, -463, -374, -168], "900 K": [472, 480, -127, -168]}, "seebeck_coefficient_by_axis_microvolt_per_K": {"best conducting": {"300 K": [-770, -571, -372, -163], "600 K": [-393, -574, -381, -173], "900 K": [null, null, -360, -174]}, "second": {"300 K": [-698, -499, -300, -91], "600 K": [null, -504, -332, null], "900 K": [297, 42, null, null]}, "third": {"300 K": [-751, -553, -357, -183], "600 K": [765, -175, -432, -241], "900 K": [504, 541, 208, -219]}}, "conductivity_over_relaxation_time_1e18_per_ohm_m_s": {"300 K": [0.0018, 0.018, 0.18, 1.6], "600 K": [0.0025, 0.012, 0.12, 1.1], "900 K": [0.07, 0.047, 0.091, 0.76]}, "conductivity_over_relaxation_time_by_axis_1e18_per_ohm_m_s": {"best conducting": {"300 K": [0.0032, 0.032, 0.32, 3.2], "600 K": [0.0036, 0.025, 0.25, 2.3], "900 K": [null, null, 0.19, 1.7]}, "second": {"300 K": [0.0022, 0.022, 0.22, 1.5], "600 K": [0.003, 0.011, 0.1, null], "900 K": [0.063, 0.053, null, null]}, "third": {"300 K": [2.8e-05, 0.00028, 0.0028, 0.023], "600 K": [0.00099, 0.00038, 0.0028, 0.028], "900 K": [0.045, 0.025, 0.0061, 0.028]}}, "undoped_seebeck_coefficient_microvolt_per_K": {"600 K": 602, "900 K": 441}, "undoped_seebeck_coefficient_with_scattering_by_density_of_states_microvolt_per_K": {"600 K": 677, "900 K": 468}, "undoped_seebeck_coefficient_by_axis_microvolt_per_K": {"best conducting": {"600 K": null, "900 K": null}, "second": {"600 K": 387, "900 K": 319}, "third": {"600 K": 716, "900 K": 498}}, "undoped_conductivity_over_relaxation_time_1e18_per_ohm_m_s": {"600 K": 0.0044, "900 K": 0.075}, "undoped_conductivity_over_relaxation_time_by_axis_1e18_per_ohm_m_s": {"best conducting": {"600 K": null, "900 K": null}, "second": {"600 K": 0.0036, "900 K": 0.066}, "third": {"600 K": 0.0032, "900 K": 0.048}}, "undoped_carriers_of_each_sign_per_cm3": {"600 K": 3.3e+17, "900 K": 7e+18}, "fermi_level_above_the_conduction_band_bottom_eV": {"300 K": [-0.18, -0.12, -0.06, 0.01], "600 K": [-0.39, -0.28, -0.16, -0.03], "900 K": [-0.47, -0.42, -0.27, -0.08]}, "conductivity_mass_in_electron_masses": {"300 K": [15, 15, 16, 18], "600 K": [23, 23, 24, 26], "900 K": [32, 33, 33, 37]}, "seebeck_mass_in_electron_masses": {"300 K": [6.8, 6.8, 6.6, 5.5], "600 K": [null, 4.1, 4.0, 3.4], "900 K": [2.9, 2.9, 2.8, 2.4]}, "highest_power_factor_over_relaxation_time_1e10_W_per_m_K2_s": {"300 K": 3.5, "600 K": null, "900 K": 2.2}, "doping_at_that_power_factor_per_cm3": {"300 K": 6e+20, "600 K": null, "900 K": 7e+20}, "seebeck_coefficient_at_that_power_factor_microvolt_per_K": {"300 K": -192, "600 K": null, "900 K": -202}, "gap_of_these_bands_eV": 0.79}, "ground_state": {"method": "r²SCAN+rVV10", "program": "dft", "energy_above_hull_meV_per_atom": 296, "magnetic_order": "none"}, "notes_on_the_results": {"notes": ["The undoped crystal's own electrons and holes change the coefficient by 10 μV/K or more up to 10¹⁹ per cm³ at 600 K and up to 10²⁰ at 900 K, and the second set's often at heavier doping and lower temperature too. Those values, of which some even have their sign reversed, hang on the gap, and on giving electrons and holes the same relaxation time. r²SCAN usually makes a gap too narrow. HSE06 gives these bands a gap of 1.70 eV.", "The electrons are so heavy that they may hop rather than move in bands, which the calculation assumes.", "The bands have a gap of 0.79 eV, against a gap of 0.79 eV without spin–orbit coupling.", "The sums count the calculated bands' states within 1.2 eV of the band edges, with BoltzTraP2's limit on the Fermi function's argument (fd._FD_XMAX) set to 60. For the second set, our script finds the mean squared velocity at each energy in bins of 0.005 meV, on up to eight randomly shifted k-meshes.", "BoltzTraP2 interpolated the bands from 219 k-points that symmetry leaves distinct, and misses further points near the edges by about 1 meV. The crystal's lattice planes lie up to 14.3 Å apart, so each k-point near a band edge was put on a line of 12 across the zone, at right angles to those planes. As a check, the sums were repeated with lines of half as many, and with a Fourier series that is smoother from one line to the next, each time with other random shifts. That changes the given tables of Seebeck coefficients and conductivities by 5% or less, with a coefficient's size taken as at least 86 μV/K and at most 500. Any that it changes by over 5%, or doesn't give, is null, as is an axis's coefficient wherever its conductivity is. So is any mass or power factor that rests on one, or itself changes by over 10%, or whose best doping isn't settled. A Seebeck mass is also null where the coefficient is under 10 μV/K in size.", "The undoped values hang on the gap, and the coefficient above all on the assumption that electrons and holes have the same relaxation time. At 300 K so few carriers cross the gap that they aren't given.", "The values without an axis are for grains of all orientations side by side. In so low a symmetry the axes are the conductivity's principal ones, which are found anew at each doping and temperature. It can conduct under 5% as well along the third as it does at best, so the coefficient there is of little use, and a few carriers of the other sign can set it.", "The remaining notes are on the crystal's structure and ground state.", "Its volume ends 8% smaller than in the measured structure from which it began. The calculation leaves out thermal and zero-point expansion.", "At its size, the gap in r²SCAN+rVV10 is typically 20 to 40% too narrow, by our tests, and can be under half the real one."]}, "run_times": {"this_property": ["r²SCAN single point (44 atoms, 20 k-points): 24 s on 4 vCPUs (AMD EPYC).", "r²SCAN single point (44 atoms, 135 k-points): 16 s on 16 vCPUs (AMD EPYC).", "r²SCAN single point with band energies, 2 runs (44 atoms, 81 k-points): 12 s (bands at 13 k-points) and 25 s (bands at 113 k-points) on 16 vCPUs (AMD EPYC).", "r²SCAN+SOC single point with band energies, 2 runs (44 atoms, 40 k-points): 70 s (bands at 40 k-points) and 89 s (bands at 63 k-points) on 16 vCPUs (Intel Xeon).", "r²SCAN+SOC single point with band energies (44 atoms, 40 k-points, bands at 162 k-points): 5.7 min on 16 vCPUs (Intel Xeon).", "BoltzTraP2, band interpolation and Boltzmann transport, 3 runs (44 atoms, 6 bands): from 6 s to 7 s (both of those: 219 irreducible k-points) on 4 vCPUs (AMD EPYC), summing to 19 s.", "Together these used 2.5 vCPU-hours."]}}